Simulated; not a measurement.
{"formula": "Y2Au3ZnAl4", "space_group": "P-4m2", "property": "orbital make-up of the electronic states", "method": {"name": "r²SCAN, with Löwdin's projections of the states", "program": "our DFT code", "known_error": "In our tests on 61 crystals, our DFT code and VASP agreed within 0.05 eV on a centre and 1 point on a share nine times in ten, but another choice of orbitals often changes a share by 10 to 60% of itself, and typically moves a centre by 0.1 eV, or by 0.3 for an early metal's d and 0.7 for a metal's p."}, "notes": ["Our DFT code projects the states on free atoms' orbitals, made orthogonal by Löwdin's method, and our own script averages over energy, so counts and shares are approximate.", "A shell's centre is the mean energy of the middle 80% of its filled states, over all its element's atoms, and its marks are the means around their 10% and 90% points. Its count includes its share of the bonds, so a formally empty shell has one too.", "In our tests against measurement (in arXiv:1505.05245 and arXiv:2007.11150), r²SCAN put the d states of Zn and Cd 1.6 to 3.2 eV too high.", "Energies are from the Fermi level, and states are counted down to −12 eV, or −17 for Y 4d, Zn 3d and Al 3p. A shell may have gaps between its marks, so its centre is a mean and needn't be a level. Weight in a distant band can pull a mark far out, and the centre too.", "Densities of states are of both spins, and are converged to about 5%, except beside narrow peaks and in dips. Those at the Fermi level are averaged over about 0.1 eV, so beside a steep edge they take in its tail.", "The rest of the states lies in shells that aren't named, such as most elements' outer s, or in no orbital, as between the atoms. Most metals' empty p shells aren't projected on, so their neighbours' counts and shares take in part of that weight.", "The d shell of Y is wide enough to take in part of the neighbours' states, so its weight in the filled states and at the Fermi level can be too high.", "These states are calculated without spin–orbit coupling, which would split Au 5d."], "values": {"filled_shells": {"Y 4d": {"electrons_per_atom": 2.1, "centre_eV": -2.21, "lower_mark_eV": -6.6, "upper_mark_eV": -0.3}, "Au 5d": {"electrons_per_atom": 9.5, "centre_eV": -5.71, "lower_mark_eV": -6.7, "upper_mark_eV": -4.5}, "Zn 3d": {"electrons_per_atom": 9.9, "centre_eV": -7.65, "lower_mark_eV": -8.0, "upper_mark_eV": -7.1}, "Al 3p": {"electrons_per_atom": 2.6, "centre_eV": -3.24, "lower_mark_eV": -7.3, "upper_mark_eV": -0.6}}, "states_at_the_fermi_level_per_eV_per_atom": 0.38, "mean_states_per_eV_per_atom_in_ranges_from_the_fermi_level": {"−1.5 to 0 eV": 0.49, "−0.3 to 0 eV": 0.42, "0 to 0.3 eV": 0.36, "0 to 1.5 eV": 0.3}, "shares_at_the_fermi_level_percent": {"Y 4d": 40, "Al 3p": 35, "Au 5d": 7, "the rest": 17}, "states_at_the_fermi_level_per_eV_per_atom_of_its_element": {"Y 4d": 0.76, "Au 5d": 0.083, "Zn 3d": 0.012, "Al 3p": 0.34}}, "structure": {"cell": {"a": 4.244, "c": 10.65}, "sites": [["Y", "2g", 0, 0.5, 0.246], ["Au", "1a", 0, 0, 0], ["Au", "2g", 0, 0.5, 0.6353], ["Zn", "1b", 0.5, 0.5, 0], ["Al", "1c", 0.5, 0.5, 0.5], ["Al", "1d", 0, 0, 0.5], ["Al", "2g", 0, 0.5, 0.8661]], "relaxed_in": "r²SCAN", "starting_structure": "a calculated one from the Alexandria database"}, "ground_state": {"method": "r²SCAN", "program": "our DFT code", "energy_above_hull_meV_per_atom": 0, "magnetic_order": "none"}, "notes_on_the_results": {"notes": ["Within 1.5 eV of the Fermi level the density of states, per eV and atom and averaged over about 0.1 eV, is highest (0.56) at −1.15 eV. It stays above half of that from −2.53 to +0.93 eV, which reaches beyond those 1.5 eV. Within 1.5 eV of the Fermi level it is lowest (0.22) at +1.25 eV."]}, "run_times": {"this_property": ["Our DFT code, r²SCAN single point with density of states (10 atoms, 324 k-points, 1,792-point k-mesh for the density of states): 28 s on 16 vCPUs (AMD EPYC)."]}}